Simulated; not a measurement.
{"film": "amorphous In–Ga–Zn oxide (In:Ga:Zn = 2:3:1)", "defect": "one added H", "method": "Plane-wave PAW DFT in VASP 6.6.1, with the potentials In_d, Ga_d_GW, Zn, O and H, at 450 eV, in a periodic amorphous cell of about 72 metal atoms, made self-consistent at the one k-point (¼, ¼, ¼). Each run begins with a rough one in PBEsol, which in a charged cell gives a BRMIX warning, as it starts from neutral atoms. Every run is a single point at a structure that r²SCAN relaxed in our DFT code, in a cell that a learned potential had quenched. A defect's structure is a minimum from a search about one site. It needn't be the lowest there, nor its charge the stable one. The cell has one defect for about 100 O, and a uniform background cancels any charge. Its O are matched to the perfect film's by the least movement, which also names any vacant site, and a distance from the defect is from the nearest of that site and its H. r²SCAN and LAK are meta-GGAs, and HSE06 is a screened hybrid. A quadrupole coupling, as NMR sees it, is C_Q = eQV_zz/h, where V_zz is the largest principal value in size of the electric field gradient at the nucleus, with the atoms at rest and no spin. η is that tensor's asymmetry, from 0 to 1, and near 1 the sign of C_Q means little. Q is 2.85783 for ²H, −25.58 for ¹⁷O, 772 for ¹¹⁵In, 107 for ⁷¹Ga and 122 for ⁶⁷Zn, in mb (Pyykkö, Mol. Phys. 116, 1328, 2018), the last good to 8%. The cores are frozen, so their polarisation is left out. The atoms described are any H, any hydroxyl's O, the nearest metal to any H on metal and, where electrons are trapped, the nearby metal or pair of metals whose spheres gain most s electrons in r²SCAN. Beside an H, those must also match the metals that hold the electrons in our DFT code. If that leaves no O or no metal, the most changed one is added, which is that within 4 Å whose 1s level the defect moves most, up or down. In, Ga and Zn count as bonded to O within 2.65, 2.35 and 2.5 Å, and to H within 2.45, 2.2 and 2.25, and H to O within 1.3.", "film's_making": "The film is modelled by 8 cubic, periodic and stoichiometric cells of 174 atoms, with no surface and no hydrogen of their own. A learned potential cooled each from a melt, at 10 K/ps from 1,900 to 700 K, at no pressure. r²SCAN relaxed the cells to zero pressure, though a cube keeps a shear stress of about 1 GPa, and aged them: it put a vacancy (neutral, and +2) or a proton at each O, or a hydride beside each metal atom, relaxed, undid that and relaxed again, and kept any form that was over 0.04 eV lower with no O–O or metal–metal bond. A wider search can still find lower ones. A sputtered or ALD film isn't made so, and its structure may differ.", "known_errors": "Against PySCF's r²SCAN with all electrons in 11 small molecules, the gradients at In, Ga and Zn were on average 10 to 12% too small with the usual potentials, and 2 to 4% with semicore ones, which free the next s and p shells. With either they were about 4% too small at O, and 3% too large at H. In four cells of amorphous InGaZnO₄, semicore potentials raised In's by 10%, Ga's by 9% and Zn's by 4%. No value here is corrected for that. In five defects' cells with the usual potentials, a cutoff of 600 eV or four k-points moved an element's in r²SCAN by under 1% on average. No larger cell was tried, and no second code has repeated a film.", "lab_check": "Against seven measured couplings of Zn, Ga and O in crystalline oxides and hydroxides, r²SCAN's median miss was 20%, which misses our bar of 15%, LAK's 20% and HSE06's 18%. r²SCAN's were 20 to 26% too small at three Ga, 43% at the one Zn, and up to 17% too large at three O. With semicore potentials, which we tried afterwards, its median miss was 18%. We found none at In or H, or in a film.", "series": "Quadrupole couplings: added H atoms in amorphous In–Ga–Zn oxide (In:Ga:Zn = 2:3:1)", "cell": {"name": "cell 4, site 97", "atoms_with_no_defect": "In24 Ga36 Zn12 O102", "side_Å": 13.04, "film's_density_g/cm³": 5.81}, "charge": "+1", "hydrogen_is": "a hydroxyl", "atoms_within_4_Å_of_the_defect_or_described_below,_by_their_numbers_in_this_cell,_xyz_in_Å": "H 174: 0.00 0.00 0.00; O 116: 0.11 -0.03 -0.98; O 121: 0.16 -0.32 1.86; O 166: -2.26 0.29 0.37; Ga 38: 0.34 1.74 -1.57; In 8: -1.75 -1.00 -1.46; Ga 35: 1.98 -0.38 1.56; O 131: -0.70 2.66 -0.38; Ga 43: -0.69 -1.99 1.90; O 97: -1.54 -2.43 0.14; Ga 57: -2.00 2.05 0.78; O 156: 2.70 -1.28 0.05; O 153: 2.31 1.42 1.54; O 143: 2.13 2.14 -1.52; O 113: 0.32 -2.81 -1.89; In 4: 2.22 -1.83 -1.87; O 80: 0.83 -3.10 1.31; Zn 61: -0.58 0.85 3.41; O 115: 2.07 -0.13 -3.08; O 82: -1.38 2.41 2.49; Ga 39: -3.54 -0.60 1.27; O 132: -0.18 2.01 -3.32; O 155: -2.52 -1.55 2.51; O 92: -3.31 0.49 -2.14; O 135: -1.26 -0.65 -3.72", "about_this_form": ["The film doesn't go back once this defect is undone, so its changes include a lasting rearrangement."], "nuclei": [{"nucleus": "²H of atom 174", "is": "a hydroxyl's H", "neighbours_(and_how_many_O_each_metal_has)": "nearest O at 0.988 and 1.89 Å; its O has Ga at 1.88 Å (4 O), In at 2.15 Å (6 O)", "C_Q_MHz": {"r²SCAN": 0.223, "LAK": 0.222, "HSE06": 0.224}, "η": {"r²SCAN": 0.06, "LAK": 0.06, "HSE06": 0.07}}, {"nucleus": "¹⁷O of atom 116", "is": "a hydroxyl's O", "neighbours_(and_how_many_O_each_metal_has)": "Ga at 1.88 Å (4 O), In at 2.15 Å (6 O); H at 0.988 Å", "from_the_defect_Å": 0.99, "in_the_perfect_film": "Ga at 1.82 Å (4 O), In at 2.04 Å (6 O), In at 2.13 Å (5 O)", "moved_from_there_Å": 0.29, "in_the_perfect_film_in_r²SCAN": {"C_Q_MHz": 5.15, "η": 0.41}, "C_Q_MHz": {"r²SCAN": -5.26, "LAK": -5.51, "HSE06": -5.25}, "η": {"r²SCAN": 0.95, "LAK": 0.86, "HSE06": 0.99}}, {"nucleus": "⁷¹Ga of atom 38", "is": "the most changed metal within 4 Å", "neighbours": "O at 1.82, 1.83, 1.84 and 1.88 Å; nearest metal Ga at 3.04 Å", "from_the_defect_Å": 2.37, "in_the_perfect_film": "O at 1.82, 1.83, 1.84 and 1.86 Å; nearest metal Ga at 3.06 Å", "moved_from_there_Å": 0.04, "in_the_perfect_film_in_r²SCAN": {"C_Q_MHz": -4.5, "η": 0.75}, "C_Q_MHz": {"r²SCAN": 12.8, "LAK": 12.8, "HSE06": 13.1}, "η": {"r²SCAN": 0.48, "LAK": 0.47, "HSE06": 0.49}}], "other_atoms_within_4_Å": {"columns": "the atom (and its neighbours), its distance from the defect in Å, C_Q in MHz in the perfect film in r²SCAN, the same here in r²SCAN, LAK and HSE06, and η here in r²SCAN", "rows": ["O 121 (Ga2Zn) 1.89 5.77 4.11 3.86 4.24 0.72", "O 166 (InGa2) 2.30 5.48 5.37 5.13 5.54 0.35", "In 8 (6 O) 2.48 -234 204 201 213 0.35", "Ga 35 (4 O) 2.55 17.0 15.3 15.2 16.0 0.61", "O 131 (InGa2) 2.77 5.60 5.48 5.03 5.77 0.64", "Ga 43 (5 O) 2.83 -7.1 -6.7 -6.7 -7.0 0.41", "O 97 (In3Ga) 2.88 3.36 -3.03 -2.96 -3.09 0.87", "Ga 57 (4 O) 2.97 -5.4 7.2 7.2 7.6 0.90", "O 156 (In2Ga) 2.99 6.21 6.00 5.56 6.27 0.66", "O 153 (Ga2Zn) 3.11 4.28 3.88 3.59 4.04 0.71", "O 143 (InGa2) 3.38 4.60 4.66 4.35 4.84 0.37", "O 113 (In2Ga, was In3Ga) 3.40 2.49 -3.62 -3.49 -3.72 0.76", "In 4 (4 O, was 5 O) 3.43 211 153 151 161 0.93", "O 80 (In2Ga) 3.47 2.66 2.44 2.17 2.64 0.48", "Zn 61 (4 O) 3.56 5.0 11.4 11.4 11.6 0.31", "O 115 (In2Ga) 3.71 5.20 6.12 5.79 6.30 0.59", "O 82 (Ga2Zn) 3.73 5.73 5.92 5.49 6.15 0.39", "Ga 39 (4 O) 3.81 -13.2 -12.3 -12.2 -12.8 0.18", "O 132 (In2Ga) 3.88 5.08 4.67 4.35 4.91 0.09", "O 155 (Ga3, was Ga3Zn) 3.88 4.52 4.75 4.50 4.91 0.21", "O 92 (In3Zn) 3.98 2.61 2.90 2.71 3.10 0.54", "O 135 (In3Zn, was In2Zn) 3.98 3.47 -2.16 -1.98 -2.35 0.67"]}, "run_times": ["r²SCAN ground state, with core levels and field gradients, in VASP, 2 runs (174 to 175 atoms): 665 to 983 s each on 16 vCPUs (Intel Xeon).", "LAK ground state, with core levels and field gradients, in VASP (175 atoms): 1,120 s on 16 vCPUs (AMD EPYC).", "HSE06 ground state, with core levels and field gradients, in VASP (175 atoms): 3,915 s on 16 vCPUs (AMD EPYC)."]}